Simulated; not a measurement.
{"formula": "Tl2PbNpI8", "space_group": "P2/m", "property": "orbital make-up of the electronic states", "method": {"name": "r²SCAN+U (U = 1 eV on Np), with Löwdin's projections of the states", "program": "dft", "known_error": "We haven't tested it with a U on an f shell, and without a U another choice of orbitals often changes a share by 10 to 60% of itself, and typically moves a centre by 0.1 eV, or by 0.3 for an early metal's d and 0.7 for a metal's p."}, "notes": ["The DFT code projects the states on free atoms' orbitals, made orthogonal by Löwdin's method, and our own script averages over energy, so counts and shares are approximate.", "A shell's centre is the mean energy of the middle 80% of its filled states, over all its element's atoms, and its marks are the means around their 10% and 90% points. Its count includes its share of the bonds, so a formally empty shell has one too.", "Energies are from the valence-band top, and states are counted down to −12 eV, or −17 for Tl 6s, Tl 6p, Pb 6s, Pb 6p, Np 6d and I 5p. A shell may have gaps between its marks, so its centre is a mean and needn't be a level. Weight in a distant band can pull a mark far out, and the centre too.", "The U lowers the filled states of the shell that it acts on and raises the empty ones, so these figures depend on its size.", "In reality the 5f states of Np are much changed by spin–orbit coupling and by correlation, which are left out, so their figures are only a rough guide.", "The shares of the highest filled and the lowest empty state are means over any states that are degenerate with them. Those within 0.3 eV can differ, since a flatter band nearby can outweigh that state.", "The rest of the states lies in shells that aren't named, such as most elements' outer s, or in no orbital, as between the atoms. Most metals' empty p shells aren't projected on, so their neighbours' counts and shares take in part of that weight.", "The d shell of Np is wide enough to take in part of the neighbours' states, so its weight in the filled states can be too high.", "These states are calculated without spin–orbit coupling, which would split I 5p, Pb 6p and Tl 6p.", "The remaining notes are on the crystal's structure and ground state.", "The ground state's moments on neptunium are the spins alone, without the orbital moments that spin–orbit coupling brings. The real moments on neptunium, and their order, may be quite different, or they may vanish.", "r²SCAN+U can choose the wrong magnetic order, or give one to a crystal that really has none."], "caution": "The crystal's structure or ground state is in some doubt; see the notes after the results.", "values": {"filled_shells": {"Tl 6s": {"electrons_per_atom": 2.0, "centre_eV": -4.12, "lower_mark_eV": -4.8, "upper_mark_eV": -0.5}, "Tl 6p": {"electrons_per_atom": 0.9, "centre_eV": null, "lower_mark_eV": null, "upper_mark_eV": -0.8}, "Pb 6s": {"electrons_per_atom": 2.0, "centre_eV": -7.28, "lower_mark_eV": -8.7, "upper_mark_eV": -2.5}, "Pb 6p": {"electrons_per_atom": 1.5, "centre_eV": null, "lower_mark_eV": null, "upper_mark_eV": -1.5}, "Np 6d": {"electrons_per_atom": 2.3, "centre_eV": null, "lower_mark_eV": null, "upper_mark_eV": -1.5}, "Np 5f": {"electrons_per_atom": 3.9, "centre_eV": -1.97, "lower_mark_eV": -2.4, "upper_mark_eV": -1.0}, "I 5p": {"electrons_per_atom": 5.2, "centre_eV": -1.63, "lower_mark_eV": -3.0, "upper_mark_eV": -0.6}}, "shares_within_0.3_eV_of_the_valence_band_top_percent": {"I 5p": 77, "Tl 6s": 15, "Tl 6p": 2, "Np 5f": 2, "Pb 6s": 2, "Np 6d": 1, "the rest": 1}, "shares_within_0.3_eV_of_the_conduction_band_bottom_percent": {"Np 5f": 79, "I 5p": 18, "Tl 6p": 1, "Tl 6s": 1, "the rest": 1}, "shares_of_the_highest_filled_state_percent": {"I 5p": 70, "Tl 6s": 17, "Pb 6s": 7, "Tl 6p": 3, "Np 5f": 3, "the rest": 1}, "shares_of_the_lowest_empty_state_percent": {"Np 5f": 74, "I 5p": 22, "Tl 6s": 2, "Tl 6p": 1, "the rest": 1}}, "structure": {"cell": {"a": 7.466, "b": 9.377, "c": 8.174, "beta": 90.87}, "sites": [["Tl", "2i", 0, 0.2463, 0], ["Pb", "1g", 0.5, 0, 0.5], ["Np", "1h", 0.5, 0.5, 0.5], ["I", "2m", 0.2588, 0, 0.1735], ["I", "2n", 0.2935, 0.5, 0.1878], ["I", "4o", 0.2587, 0.2671, 0.6336]], "relaxed_in": "r²SCAN+U (U = 1 eV on Np)", "starting_structure": "a calculated one from the Alexandria database"}, "ground_state": {"method": "r²SCAN+U", "program": "dft", "energy_above_hull_meV_per_atom": 60, "magnetic_order": "antiferromagnetic", "kind_of_order_is_decided_in_this_method": false}, "notes_on_the_results": {"notes": ["Part of Tl 6p lies far down, among the s bands, which pull its lower mark down to −11.8 eV, and can pull its centre too, which comes out at −3.41 eV, so neither is given as a value.", "Part of Pb 6p lies far down, among the s bands, which pull its lower mark down to −10.9 eV, and can pull its centre too, which comes out at −3.23 eV, so neither is given as a value.", "Part of Np 6d lies far down, among the s bands, which pull its lower mark down to −12.0 eV, and can pull its centre too, which comes out at −3.47 eV, so neither is given as a value.", "The remaining notes are on the crystal's structure and ground state.", "The magnetic order is undecided, since the lowest states are too close to rank with confidence. The spins lie 7.5 Å or more apart and hardly couple, so they would be paramagnetic at all but the lowest temperatures.", "The gap depends on the order: in r²SCAN+U and on the same k-points, another state, with a net moment of 3.0 μB per formula unit, has a gap that is 0.10 eV narrower.", "The electrons with a U may settle in several states, and this is the lowest that a search found in this cell.", "The ground state's band edges weren't searched for again with spin–orbit coupling, so its gap with that may be too wide."]}, "run_times": {"this_property": ["r²SCAN+U single point with density of states (24 atoms, 36 k-points, 168-point k-mesh for the density of states, spin-polarised): 6.5 min on 16 vCPUs (Intel Xeon)."]}}